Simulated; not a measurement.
{"formula": "K2NiWO2(PO4)2", "space_group": "P4_12_12", "property": "magnetic ordering temperature, exchange couplings and magnons", "method": {"name": "r²SCAN+U (U = 2.4 eV on Ni and 3 eV on W) fit to collinear orders' energies, with a classical Monte Carlo", "program": "The DFT code and UppASD 6.0.2", "known_error": "On oxides and fluorides with a U it was mostly too low, and came within a quarter of the measured ordering temperature for 7 of 9 in our first test but only 1 of 11 in a second, where it gave 0.1 to 2 times the measured one, and it was far too high for a ferromagnetic iodide."}, "notes": ["These values belong to the calculated collinear order, which may well not be the real one, and another order would have others.", "The couplings are from the energies of collinear orders, with the relaxed crystal held. 12 runs were made, in cells of up to 128 atoms. The k-meshes have 8 to 27 points.", "The Curie–Weiss temperature is much rougher than an ordering temperature, and can have the wrong sign where couplings compete.", "With the same couplings, quantum spins S would have mean-field and Curie–Weiss temperatures (S + 1)/S times as large as these classical ones.", "With a U the couplings and magnons may still be too strong. Classical spins order too low, which can hide that in the temperature.", "The values leave out spin–orbit coupling.", "The remaining notes are on the crystal's structure and ground state.", "In our tests on oxides of divalent Mn or Ni, the gap in r²SCAN with a U was mostly too narrow, by up to 1.8 eV.", "r²SCAN+U can choose the wrong magnetic order, or give one to a crystal that really has none."], "caution": "Some of these results are doubtful; see the notes after them.", "values": {"curie_temperature_K": null}, "structure": {"cell": {"a": 9.177, "c": 10.706}, "sites": [["K", "8b", -0.0016, 0.2854, 0.2123], ["Ni", "4a", 0.8632, 0.8632, 0], ["W", "4a", 0.3906, 0.3906, 0], ["P", "8b", 0.1699, 0.6782, 0.0027], ["O", "8b", 0.0082, 0.0442, 0.6319], ["O", "8b", 0.0067, 0.6834, 0.9834], ["O", "8b", 0.0161, 0.2811, 0.778], ["O", "8b", 0.2189, 0.7623, 0.1212], ["O", "8b", 0.2393, 0.2466, 0.6413]], "relaxed_in": "r²SCAN+U (U = 2.4 eV on Ni and 3 eV on W)", "starting_structure": "a measured one from the Crystallography Open Database"}, "ground_state": {"method": "r²SCAN+U", "program": "dft", "energy_above_hull_meV_per_atom": 0, "magnetic_order": "ferromagnetic", "kind_of_order_is_decided_in_this_method": false}, "notes_on_the_results": {"notes": ["The fit is too poor for any of the figures below to be given as a value. Such a misfit comes from couplings of more than two spins, from orbitals that are filled differently in different orders, or from longer couplings than could be fitted.", "They are fitted to E = −Σ J e·e over pairs of unit vectors, so a positive J favours parallel spins. There are 5 couplings, out to 9.2 Å, which take in those of longer bonds. Of the couplings, 4 are too small to tell from none, and taken as none. The fit misses the energies by 0.02 meV per spin, where those energies span 0.30 meV per spin. The spins are Ni 2.0 μB, by the orders' net moments.", "The chief couplings in meV, each with the first atom's number of such neighbours: Ni–Ni +0.14 (2 at 6.42 Å).", "All of one atom's couplings add up to: Ni +0.28 meV.", "In the model this order is stable against every small turn, so no spiral, canting or other order lies lower.", "In a classical Monte Carlo (UppASD) it orders at 0.03 K, against 1.1 K in mean field. Its couplings of over a twentieth of the strongest join the spins only into chains. The Monte Carlo's figure then rests on what little holds the order together, and on the shape of the sample that was simulated, so it isn't given as a value. Whether and where the real crystal orders would also depend on quantum fluctuations and on the anisotropy, which is left out. The Curie–Weiss temperature is +1.1 K for these classical spins.", "Magnons, by UppASD's linear spin-wave theory without anisotropy: their band is 0.56 meV wide, and some spins twist almost freely, at least in one direction, so no stiffness is given for the long waves.", "The remaining notes are on the crystal's structure and ground state.", "The magnetic order is undecided, since the lowest states are too close to rank with confidence."]}, "run_times": {"this_property": ["r²SCAN+U single point, 12 runs (spin-polarised): from 37 s (64 atoms, 3×3×3 k-mesh) to 1.8 min (128 atoms, 8 k-points) on 16 vCPUs (AMD EPYC), summing to 14 min.", "UppASD, classical Heisenberg Monte Carlo temperature scan with the model's ground state and spin waves (4 spins and 4 couplings per cell, supercells of some thousands of spins): 23 s on 16 vCPUs (AMD EPYC).", "Together these used 3.9 vCPU-hours."]}}